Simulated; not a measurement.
{"formula": "Cs2H2SiP4O14", "space_group": "P-1", "property": "elastic stiffness", "method": {"name": "r²SCAN, from the stresses under strains of about 1% with the atoms relaxed, at 0 K", "program": "dft", "known_error": "In our tests of r²SCAN on semiconductors and insulators without moments, the bulk modulus was typically 6% from the measured one (167 crystals), and the shear modulus 4%, mostly too high (57)."}, "notes": ["The constants are the independent ones, in Voigt's notation, with x along a and y in the plane of a and b.", "The first three moduli are a polycrystal's, as Hill's means of Reuss's and Voigt's bounds, and they give the sound speeds and the Debye temperature. The hydrostatic bulk modulus is a single crystal's, in the limit of zero pressure. The minimum conductivity is Cahill's estimate of what vibrations alone would carry in the same solid fully disordered, at high temperature, and isn't the crystal's.", "An elastically stable crystal can still have unstable vibrations.", "The remaining notes are on the crystal's structure and ground state.", "The gap in r²SCAN is typically 20 to 30% too narrow, by our tests."], "caution": "Some of these results are doubtful; see the notes after them.", "values": {"bulk_modulus_GPa": 24.7, "shear_modulus_GPa": 11.8, "young_modulus_GPa": 30.5, "poisson_ratio": 0.29, "elastically_stable": true, "elastic_constants_GPa": {"C11": 61.2, "C12": 19.1, "C13": 14.0, "C22": 61.2, "C23": 12.9, "C33": 38.4, "C44": 8.6, "C55": 9.3, "C66": 12.7, "C14": -4.6, "C15": 3.5, "C16": -2.9, "C24": -3.1, "C25": -2.6, "C26": -8.1, "C34": -8.1, "C35": -3.0, "C36": 3.9, "C45": -0.1, "C46": -1.8, "C56": -2.8}, "density_g_per_cm3": 3.18, "hydrostatic_bulk_modulus_GPa": 21.3, "bulk_modulus_bounds_GPa": [21.3, 28.1], "shear_modulus_bounds_GPa": [9.8, 13.8], "universal_anisotropy_index": 2.4, "bulk_over_shear_modulus": 2.1, "young_moduli_along_x_y_z_GPa": [49.5, 45.0, 26.4], "linear_compressibilities_along_x_y_z_per_TPa": [9.22, 11.4, 26.4], "longitudinal_sound_speed_km_per_s": 3.56, "transverse_sound_speed_km_per_s": 1.92, "mean_sound_speed_km_per_s": 2.15, "debye_temperature_K": 262, "minimum_lattice_thermal_conductivity_W_per_m_K": 0.69}, "structure": {"cell": {"a": 9.153, "b": 9.254, "c": 9.542, "alpha": 94.78, "beta": 111.03, "gamma": 112.84}, "sites": [["Cs", "2i", 0.2876, 0.2595, 0.4631], ["Cs", "2i", 0.3072, 0.6716, 0.7814], ["H", "2i", 0.0221, 0.753, 0.3706], ["H", "2i", 0.4229, 0.0674, 0.8131], ["Si", "1a", 0, 0, 0], ["Si", "1c", 0, 0.5, 0], ["P", "2i", 0.1909, 0.1223, 0.8007], ["P", "2i", 0.2061, 0.6525, 0.3527], ["P", "2i", 0.2562, 0.8588, 0.1422], ["P", "2i", 0.2601, 0.3557, 0.0635], ["O", "2i", 0.0673, 0.1464, 0.6644], ["O", "2i", 0.0823, 0.6828, 0.4153], ["O", "2i", 0.0973, 0.517, 0.201], ["O", "2i", 0.1051, 0.9942, 0.8757], ["O", "2i", 0.1395, 0.4238, 0.9664], ["O", "2i", 0.1397, 0.9408, 0.1403], ["O", "2i", 0.1501, 0.2029, 0.1003], ["O", "2i", 0.1548, 0.6963, 0.0195], ["O", "2i", 0.3041, 0.8161, 0.3082], ["O", "2i", 0.3121, 0.0781, 0.7482], ["O", "2i", 0.3154, 0.2869, 0.9375], ["O", "2i", 0.3347, 0.6205, 0.4749], ["O", "2i", 0.4224, 0.4698, 0.1988], ["O", "2i", 0.4225, 0.964, 0.1335]], "relaxed_in": "r²SCAN", "starting_structure": "a measured one from the Crystallography Open Database"}, "ground_state": {"method": "r²SCAN", "program": "dft", "energy_above_hull_meV_per_atom": 0, "magnetic_order": "none"}, "notes_on_the_results": {"notes": ["The crystal is so anisotropic that its polycrystal's shear modulus, and what follows from that, is only a rough guide."]}, "run_times": {"this_property": ["r²SCAN relaxation in a fixed cell for the elastic constants, 13 runs (46 atoms, 36 k-points): from 30 s (4 steps) to 81 s (7 steps) on 16 vCPUs (AMD EPYC), summing to 14 min."]}}